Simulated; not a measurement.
{"material": "Cmcm FeAl₆(001) on Pm-3n V₃Si(110)", "family": "joints between two conductors", "design": {"substrate": "V3Si", "film": "FeAl6", "fit": 1}, "method": "One abrupt interface between two stoichiometric slabs in vacuum, at 0 K, with the film strained to the substrate. Indices are on the axes of each space group's standard setting. Each crystal was relaxed beforehand in r²SCAN+rVV10 in VASP. The learned potential PET-MAD ranked its faces and endings, and with D3 chose the arrangement, and but for magnetic metals and some other magnets set the film's thinning and inner displacements and each slab's far face, which DFT holds as they are. r²SCAN+rVV10 in our DFT code (PAW, 480 eV, dipole correction) relaxed up to 6 Å on each side of the interface, and the same atoms of each slab alone, for up to three pairs of endings. The values are those of the pair with the highest work of separation less the cost of its two cuts, which is the potential's less what the bare slabs gain in DFT.", "check_against_measurements": {"summary": "The works were compared with published values for 30 pairs. The 6 pairs of solid elements, whose values rest on estimated surface energies, were 0.27 J/m² off (root mean square), but the 24 of a metal on a carbide, nitride or boride, mostly measured as liquid drops and then raised by 28% (the median by which the solid metals' calculated surface energies exceed their liquids' measured surface tensions), were 1.3 J/m² too high on average, and their differences hardly beat predicting none (1.15 against 1.26 J/m²). The work functions of 41 faces, nearly all of elements, were 0.31 eV off, and 0.11 eV too low on average. Works between other compounds, and the distance, are unchecked. About a fifth of the library was added after this comparison: most of its magnets, ordered alloys and semimetals, every crystal of over 24 atoms, and those with Pr, Nd or a noble gas.", "properties": {"work of separation": {"bar": "missed, with an error in a change of 1.18 J/m², against a bar of 0.45 and 1.44 for predicting no change", "least_change_taken_as_resolved": "1.45 J/m²"}, "contact potential": {"bar": "missed, with an error in a change of 0.41 eV, against a bar of 0.30 and 0.82 for predicting no change", "least_change_taken_as_resolved": "0.45 eV"}}}, "warnings": ["V₃Si is taken to have no magnetic order, and so has no spin here, whether or not r²SCAN would give it a moment.", "Nothing tests how far the two crystals would react in time, or whether this interface could be grown. Other faces, endings or oxygen contents can give very different values."], "caution": "Some of these results are doubtful; see the notes after them.", "substrate": {"formula": "V3Si", "space_group": "Pm-3n", "lattice_lengths_A": [4.673, 4.673, 4.673], "face": "(110)", "cells_in_the_ending": 1, "outer_planes_before_relaxing": "V₂, V₂ at 0.8 Å, V₂ at 1.7 Å, Si₂ at 2.5 Å", "on_the_relaxed_bare_face": "each element's outermost atom lies at a depth of 0.0 Å for V and 2.4 Å for Si", "bare_work_function_eV": 3.88}, "film": {"formula": "FeAl6", "space_group": "Cmcm", "lattice_lengths_A": [7.368, 6.39, 8.665], "face": "(001)", "cells_in_the_ending": 1, "outer_planes_before_relaxing": "Al, FeAl₂ at 1.3 Å, Al at 2.6 Å", "on_the_relaxed_bare_face": "each element's outermost atom lies at a depth of 0.0 Å for Al and 2.0 Å for Fe", "note": "The lattice lengths are the unstrained crystal's, and the bare levels the strained film's.", "bare_work_function_eV": 4.34}, "fit": "4 cells of FeAl₆(001) on 3 of V₃Si(110), with [010] along [1-10], in 92.7 Å² and 180 atoms; the film is strained by +3.4% and −4.9% in the plane and +0.1% along its normal", "values": {"work_of_separation_J_per_m2": 4.51, "shortest_distance_across_A": 2.44, "contact_potential_eV": 0.46}, "standard_errors": {}, "definitions": {"work_of_separation_J_per_m2": "The energy to part the interface into two relaxed slabs, with the film still strained.", "shortest_distance_across_A": "The shortest distance between an atom of the substrate and one of the film.", "contact_potential_eV": "The film's work function less the substrate's, on the bare faces that join."}, "search": ["the learned potential PET-MAD, with D3's dispersion, relaxed 96 placings of 9 pairs of endings, and has a work of separation of 4.97 J/m² for this one", "V₃Si ends, before relaxing and in one cell of its face, in V₂, V₂ at 0.8 Å, V₂ at 1.7 Å, Si₂ at 2.5 Å", "FeAl₆ ends, before relaxing and in one cell of its face, in Al, FeAl₂ at 1.3 Å, Al at 2.6 Å"], "other_endings": ["in the same DFT with FeAl₆ ending in Al, Al₂ at 0.9 Å, Al at 1.7 Å, which ranks 0.27 J/m² behind: contact potential +0.41 eV and work of separation 4.31 J/m², with a bare work function of 4.30 eV for FeAl₆ and Al–V nearest across (its joined cell's furthest atom, of Al, moved 2.38 Å; less sure, for a rearranged joined cell and a rearranged bare slab)", "in the same DFT with FeAl₆ ending in Al₂, Al at 0.9 Å, FeAl₂ at 2.2 Å, which ranks 0.42 J/m² behind: contact potential +0.70 eV and work of separation 4.09 J/m², with a bare work function of 4.58 eV for FeAl₆ and Al–V nearest across (its joined cell's furthest atom, of V, moved 1.76 Å; less sure, for a rearranged joined cell)"], "bonding": "shortest distance across 2.44 Å (Fe–V, the film's atom first); contacts within 1.17 times their covalent radii and 0.7 Å of both atoms' shortest: Fe–V 10.8 per nm² at 2.44–3.06 Å, Al–V 55.0 per nm² at 2.49–3.16 Å", "structure": {"cell_A": [[0.0, 6.609, 0.0], [-14.02, 0.0, 0.0], [0.0, 0.0, 38.4]], "symbols": "Si Si V V V V V V Si Si V V V V V V Si Si V V V V V V Si Si V V V V V V Si Si V V V V V V Si Si V V V V V V Si Si V V V V V V Si Si V V V V V V Si Si V V V V V V Si Si V V V V V V Si Si V V V V V V Si Si V V V V V V Al Al Al Fe Al Al Al Al Al Al Fe Al Al Al Al Al Al Fe Al Al Al Al Al Al Fe Al Al Al Al Al Al Fe Al Al Al Al Al Al Fe Al Al Al Al Al Al Fe Al Al Al Al Al Al Fe Al Al Al Al Al Al Fe Al Al Al Al Al Al Fe Al Al Al Al Al Al Fe Al Al Al Al Al Al Fe Al Al Al", "substrate_atoms": 96, "positions_from_the_learned_potential_A": [[-9.35, 6.54, 6.67], [-7.01, 3.37, 6.67], [-7.01, 5.86, 7.22], [-9.34, 4.04, 7.22], [-8.18, 1.65, 8.13], [-5.84, 1.65, 8.13], [-7.01, 4.22, 8.97], [-9.35, 5.69, 8.96], [-9.35, 3.29, 9.74], [-7.01, 0.01, 9.74], [-7.01, 2.47, 10.56], [-9.35, 0.83, 10.56], [-8.18, 4.96, 11.39], [-5.84, 4.96, 11.39], [-7.01, 0.83, 12.21], [-9.35, 2.48, 12.21], [-9.35, 0.0, 13.04], [-7.01, 3.3, 13.04], [-7.01, 5.77, 13.83], [-9.35, 4.13, 13.83], [-8.17, 1.64, 14.65], [-5.85, 1.64, 14.65], [-7.01, 4.09, 15.49], [-9.36, 5.79, 15.5], [-9.35, 3.3, 16.27], [-7.01, 6.52, 16.26], [-7.01, 2.35, 17.07], [-9.32, 0.81, 17.15], [-8.14, 4.85, 17.99], [-5.88, 4.82, 17.98], [-6.99, 0.57, 18.68], [-9.37, 2.35, 18.64], [-4.67, 6.54, 6.67], [-2.33, 3.37, 6.67], [-2.34, 5.86, 7.22], [-4.67, 4.04, 7.22], [-3.51, 1.65, 8.13], [-1.17, 1.65, 8.13], [-2.34, 4.22, 8.97], [-4.67, 5.69, 8.96], [-4.67, 3.29, 9.74], [-2.34, 0.01, 9.74], [-2.34, 2.47, 10.56], [-4.67, 0.83, 10.56], [-3.5, 4.96, 11.39], [-1.17, 4.96, 11.39], [-2.34, 0.83, 12.21], [-4.67, 2.48, 12.21], [-4.67, 0.0, 13.04], [-2.34, 3.3, 13.04], [-2.33, 5.79, 13.85], [-4.67, 4.12, 13.83], [-3.49, 1.65, 14.65], [-1.15, 1.67, 14.68], [-2.34, 4.16, 15.51], [-4.66, 5.78, 15.5], [-4.68, 3.28, 16.27], [-2.32, 0.02, 16.31], [-2.32, 2.47, 17.13], [-4.69, 0.8, 17.15], [-3.55, 4.99, 17.85], [-1.17, 5.04, 17.98], [-2.4, 0.87, 18.77], [-4.68, 2.31, 18.65], [-14.02, 6.54, 6.67], [-11.68, 3.37, 6.67], [-11.68, 5.86, 7.22], [-14.02, 4.04, 7.22], [-12.85, 1.65, 8.13], [-10.51, 1.65, 8.13], [-11.68, 4.22, 8.97], [-0.0, 5.69, 8.96], [-0.0, 3.29, 9.74], [-11.69, 0.01, 9.74], [-11.68, 2.47, 10.56], [-0.0, 0.83, 10.56], [-12.85, 4.96, 11.39], [-10.51, 4.96, 11.39], [-11.68, 0.83, 12.21], [0.0, 2.48, 12.21], [0.0, 0.0, 13.04], [-11.68, 3.3, 13.04], [-11.69, 5.79, 13.85], [-0.0, 4.14, 13.85], [-12.86, 1.67, 14.67], [-10.52, 1.65, 14.65], [-11.68, 4.16, 15.51], [-14.02, 5.82, 15.52], [-0.0, 3.37, 16.33], [-11.7, 0.03, 16.31], [-11.7, 2.48, 17.12], [-14.02, 0.93, 17.15], [-12.84, 5.04, 17.96], [-10.46, 5.01, 17.87], [-11.6, 0.88, 18.77], [-0.0, 2.72, 18.81], [-8.61, 4.68, 31.73], [-13.22, 3.92, 31.58], [-10.7, 3.46, 30.92], [-10.63, 1.42, 29.43], [-11.93, 5.81, 29.72], [-9.37, 5.81, 29.24], [-10.59, 3.47, 28.19], [-12.8, 4.57, 27.29], [-8.27, 4.33, 27.3], [-10.5, 5.43, 26.45], [-10.48, 0.87, 25.12], [-9.21, 3.06, 25.12], [-11.76, 3.07, 25.12], [-10.44, 5.38, 23.87], [-8.19, 4.8, 22.75], [-12.71, 4.4, 22.93], [-10.41, 3.22, 22.54], [-10.56, 1.6, 20.89], [-11.65, 5.81, 20.73], [-9.14, 0.01, 19.88], [-11.59, 3.44, 19.55], [-12.11, 1.38, 31.73], [-2.71, 0.62, 31.58], [-0.19, 0.16, 30.92], [-0.12, 4.72, 29.43], [-1.42, 2.51, 29.72], [-12.87, 2.51, 29.24], [-0.07, 0.17, 28.19], [-2.29, 1.27, 27.29], [-11.77, 1.03, 27.3], [-14.01, 2.13, 26.45], [-13.99, 4.17, 25.12], [-12.72, 6.37, 25.12], [-1.24, 6.38, 25.12], [-13.98, 2.1, 23.77], [-11.65, 0.93, 23.03], [-2.29, 0.96, 23.04], [-13.99, 6.53, 22.21], [-14.0, 4.42, 20.69], [-1.2, 2.13, 21.15], [-12.8, 2.17, 21.19], [-14.01, 0.12, 19.6], [-1.6, 4.68, 31.73], [-6.21, 3.92, 31.58], [-3.69, 3.46, 30.92], [-3.62, 1.42, 29.43], [-4.92, 5.81, 29.72], [-2.36, 5.81, 29.24], [-3.58, 3.47, 28.19], [-5.79, 4.57, 27.29], [-1.26, 4.33, 27.3], [-3.49, 5.43, 26.45], [-3.47, 0.87, 25.12], [-2.2, 3.06, 25.12], [-4.75, 3.07, 25.12], [-3.49, 5.4, 23.88], [-1.23, 4.4, 22.94], [-5.73, 4.97, 22.67], [-3.52, 3.31, 22.47], [-3.47, 1.59, 20.92], [-4.8, 6.55, 19.82], [-2.33, 5.8, 20.74], [-2.45, 3.42, 19.55], [-5.1, 1.38, 31.73], [-9.72, 0.62, 31.58], [-7.2, 0.16, 30.92], [-7.13, 4.72, 29.43], [-8.43, 2.51, 29.72], [-5.86, 2.51, 29.24], [-7.08, 0.17, 28.19], [-9.3, 1.27, 27.29], [-4.76, 1.03, 27.3], [-7.0, 2.13, 26.45], [-6.98, 4.17, 25.12], [-5.71, 6.37, 25.12], [-8.25, 6.38, 25.12], [-7.0, 2.26, 23.67], [-4.78, 0.99, 22.92], [-9.12, 0.87, 22.75], [-6.84, 0.91, 21.32], [-7.01, 5.29, 20.48], [-9.22, 4.09, 20.42], [-4.84, 4.04, 20.4], [-7.04, 3.0, 19.6]], "relaxed_positions_A": [[-9.35, 6.54, 6.67], [-7.01, 3.37, 6.67], [-7.01, 5.86, 7.22], [-9.34, 4.04, 7.22], [-8.18, 1.65, 8.13], [-5.84, 1.65, 8.13], [-7.01, 4.22, 8.97], [-9.35, 5.69, 8.96], [-9.35, 3.29, 9.74], [-7.01, 0.01, 9.74], [-7.01, 2.47, 10.56], [-9.35, 0.83, 10.56], [-8.18, 4.96, 11.39], [-5.84, 4.96, 11.39], [-7.01, 0.83, 12.21], [-9.35, 2.48, 12.21], [-9.35, 0.0, 13.04], [-7.01, 3.3, 13.04], [-7.01, 5.78, 13.84], [-9.34, 4.13, 13.84], [-8.16, 1.64, 14.65], [-5.86, 1.64, 14.65], [-7.01, 4.08, 15.5], [-9.37, 5.78, 15.52], [-9.33, 3.28, 16.28], [-7.01, 6.52, 16.28], [-7.01, 2.36, 17.11], [-9.31, 0.8, 17.21], [-8.14, 4.82, 18.02], [-5.89, 4.8, 18.0], [-6.99, 0.52, 18.71], [-9.38, 2.35, 18.67], [-4.67, 6.54, 6.67], [-2.33, 3.37, 6.67], [-2.34, 5.86, 7.22], [-4.67, 4.04, 7.22], [-3.51, 1.65, 8.13], [-1.17, 1.65, 8.13], [-2.34, 4.22, 8.97], [-4.67, 5.69, 8.96], [-4.67, 3.29, 9.74], [-2.34, 0.01, 9.74], [-2.34, 2.47, 10.56], [-4.67, 0.83, 10.56], [-3.5, 4.96, 11.39], [-1.17, 4.96, 11.39], [-2.34, 0.83, 12.21], [-4.67, 2.48, 12.21], [-4.67, 0.0, 13.04], [-2.34, 3.3, 13.04], [-2.33, 5.79, 13.86], [-4.68, 4.12, 13.84], [-3.49, 1.65, 14.65], [-1.16, 1.67, 14.68], [-2.35, 4.17, 15.54], [-4.65, 5.76, 15.52], [-4.68, 3.27, 16.28], [-2.31, 0.04, 16.32], [-2.31, 2.49, 17.16], [-4.69, 0.79, 17.2], [-3.54, 4.98, 17.85], [-1.17, 5.05, 18.0], [-2.4, 0.88, 18.82], [-4.67, 2.31, 18.68], [-14.02, 6.54, 6.67], [-11.68, 3.37, 6.67], [-11.68, 5.86, 7.22], [-14.02, 4.04, 7.22], [-12.85, 1.65, 8.13], [-10.51, 1.65, 8.13], [-11.68, 4.22, 8.97], [-0.0, 5.69, 8.96], [-0.0, 3.29, 9.74], [-11.69, 0.01, 9.74], [-11.68, 2.47, 10.56], [-0.0, 0.83, 10.56], [-12.85, 4.96, 11.39], [-10.51, 4.96, 11.39], [-11.68, 0.83, 12.21], [0.0, 2.48, 12.21], [0.0, 0.0, 13.04], [-11.68, 3.3, 13.04], [-11.69, 5.79, 13.86], [0.0, 4.14, 13.86], [-12.86, 1.67, 14.68], [-10.52, 1.65, 14.65], [-11.66, 4.18, 15.54], [-14.02, 5.83, 15.54], [0.0, 3.37, 16.33], [-11.7, 0.05, 16.32], [-11.71, 2.5, 17.15], [-14.02, 0.92, 17.18], [-12.85, 5.05, 17.98], [-10.47, 4.99, 17.88], [-11.6, 0.89, 18.81], [-0.0, 2.74, 18.83], [-8.62, 4.68, 31.83], [-13.23, 3.92, 31.68], [-10.71, 3.46, 31.02], [-10.64, 1.42, 29.53], [-11.94, 5.81, 29.82], [-9.38, 5.81, 29.34], [-10.6, 3.47, 28.3], [-12.81, 4.57, 27.39], [-8.28, 4.33, 27.4], [-10.51, 5.43, 26.55], [-10.49, 0.86, 25.22], [-9.22, 3.06, 25.22], [-11.77, 3.07, 25.22], [-10.45, 5.37, 23.96], [-8.21, 4.76, 22.85], [-12.72, 4.41, 23.0], [-10.43, 3.21, 22.61], [-10.57, 1.58, 20.91], [-11.65, 5.81, 20.79], [-9.16, -0.0, 19.89], [-11.59, 3.44, 19.58], [-12.12, 1.38, 31.83], [-2.72, 0.62, 31.68], [-0.2, 0.15, 31.02], [-0.13, 4.72, 29.53], [-1.42, 2.5, 29.82], [-12.88, 2.51, 29.34], [-0.08, 0.17, 28.3], [-2.3, 1.27, 27.39], [-11.78, 1.03, 27.4], [-14.02, 2.12, 26.55], [-14.0, 4.17, 25.22], [-12.73, 6.36, 25.22], [-1.25, 6.38, 25.22], [-13.99, 2.1, 23.86], [-11.67, 0.93, 23.1], [-2.29, 0.98, 23.12], [-14.0, 6.55, 22.28], [-14.0, 4.44, 20.75], [-1.21, 2.15, 21.2], [-12.8, 2.18, 21.25], [-14.01, 0.14, 19.64], [-1.61, 4.68, 31.83], [-6.22, 3.92, 31.68], [-3.7, 3.46, 31.02], [-3.63, 1.42, 29.53], [-4.93, 5.81, 29.82], [-2.36, 5.81, 29.34], [-3.59, 3.47, 28.3], [-5.8, 4.57, 27.39], [-1.27, 4.33, 27.4], [-3.5, 5.43, 26.55], [-3.48, 0.86, 25.22], [-2.21, 3.06, 25.22], [-4.76, 3.07, 25.22], [-3.5, 5.39, 23.96], [-1.23, 4.39, 23.01], [-5.75, 4.91, 22.79], [-3.52, 3.3, 22.52], [-3.47, 1.58, 20.93], [-4.78, 6.54, 19.83], [-2.35, 5.8, 20.83], [-2.46, 3.43, 19.57], [-5.11, 1.38, 31.83], [-9.73, 0.62, 31.68], [-7.21, 0.15, 31.02], [-7.14, 4.72, 29.53], [-8.43, 2.5, 29.82], [-5.87, 2.51, 29.34], [-7.09, 0.17, 28.3], [-9.31, 1.27, 27.39], [-4.77, 1.03, 27.4], [-7.01, 2.12, 26.55], [-6.99, 4.17, 25.22], [-5.72, 6.36, 25.22], [-8.26, 6.38, 25.22], [-7.01, 2.2, 23.78], [-4.78, 0.97, 22.97], [-9.14, 0.85, 22.82], [-6.85, 0.85, 21.4], [-7.01, 5.24, 20.56], [-9.22, 4.07, 20.49], [-4.84, 4.03, 20.47], [-7.04, 2.95, 19.66]], "largest_force_eV_per_A": 0.019}, "notes_on_the_results": {"warnings": ["The joined cell has rearranged, moving an atom of Al in FeAl₆ by 2.8 Å, and another search could end elsewhere.", "Alone, the slab of FeAl₆ has rearranged, moving an atom of Al by 2.7 Å. Its bare levels are that slab's, and the work is measured against it."]}, "run_times": ["structure search with the learned potential PET-MAD and D3 (180 atoms): 743 s on 16 vCPUs (AMD EPYC).", "r²SCAN+rVV10 relaxation of a slab in our DFT code, 7 runs (84 to 180 atoms): 117 to 809 s each on 16 vCPUs (Intel Xeon).", "r²SCAN+rVV10 single point of a slab in our DFT code, 7 runs (84 to 180 atoms): 65 to 594 s each on 16 vCPUs (Intel Xeon)."]}